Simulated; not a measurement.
{"formula": "NaSn2(AsO4)3", "space_group": "R-3c", "property": "infrared spectrum", "method": {"name": "r²SCAN, from the harmonic vibrations at Γ and the Born charges", "program": "dft", "known_error": "In our tests of r²SCAN on 200 measured infrared and Raman lines of 41 crystals, half of the frequencies were within 1.6% and nine in ten within 7%, soft ones worst, but no intensity was compared with a measurement."}, "notes": ["By symmetry, the optical modes are 8A1g + 17Eg, seen in Raman spectra alone; 9A2u + 18Eu, seen in infrared spectra alone; and 9A1u + 9A2g, seen in neither.", "Only a few kinds of bond are examined in naming a mode's motion, so it may also stretch others.", "The lines are at their harmonic, transverse frequencies, and a negative one is imaginary. Stability away from Γ wasn't calculated. Intensities are areas, averaged over directions and for a mole of the formula as it's written. A relative one has the largest as 100, and is null where symmetry forbids the line. Brackets give the direction of the field that is absorbed. Only the main shares of the kinetic energy are given.", "The values leave out spin–orbit coupling.", "The remaining notes are on the crystal's structure and ground state.", "The gap in r²SCAN is typically 20 to 30% too narrow, by our tests."], "caution": "Some of these results are doubtful; see the notes after them.", "structure": {"cell": {"a": 9.017, "c": 22.728}, "sites": [["Na", "6b", 0, 0, 0], ["Sn", "12c", 0, 0, 0.1431], ["As", "18e", 0.2904, 0, 0.25], ["O", "36f", 0.0239, 0.1813, 0.9165], ["O", "36f", 0.0232, 0.2031, 0.1882]], "relaxed_in": "r²SCAN", "starting_structure": "a calculated one from the Materials Cloud three-dimensional crystals database, as copied in the data set Massive Atomic Diversity"}, "values": {"infrared_active_lines": 27, "strongest_line_cm-1": null, "as_calculated_for_the_unstable_structure": {"strongest_line_cm-1": 862, "its_intensity_km_per_mol": 4827, "total_intensity_km_per_mol": 11741, "highest_polar_longitudinal_frequency_cm-1": 1036, "lines": [{"frequency_cm-1": -67, "symmetry": "A2g", "relative_intensity": null, "raman_active": false, "kinetic_energy": "O 100%", "motion": "turns AsO₄ groups"}, {"frequency_cm-1": 46, "symmetry": "Eg", "relative_intensity": null, "raman_active": true, "kinetic_energy": "O 76%", "motion": "turns AsO₄ groups"}, {"frequency_cm-1": 69, "symmetry": "Eu (⊥ c)", "relative_intensity": 0, "raman_active": false, "kinetic_energy": "O 71%, As 26%"}, {"frequency_cm-1": 84, "symmetry": "A2u (∥ c)", "relative_intensity": 0, "raman_active": false, "kinetic_energy": "O 100%", "motion": "turns AsO₄ groups"}, {"frequency_cm-1": 98, "symmetry": "A1u", "relative_intensity": null, "raman_active": false, "kinetic_energy": "O 81%", "motion": "turns AsO₄ groups"}, {"frequency_cm-1": 104, "symmetry": "Eu (⊥ c)", "relative_intensity": 0, "raman_active": false, "kinetic_energy": "Na 66%"}, {"frequency_cm-1": 104, "symmetry": "A1g", "relative_intensity": null, "raman_active": true, "kinetic_energy": "O 53%, Sn 41%"}, {"frequency_cm-1": 107, "symmetry": "Eg", "relative_intensity": null, "raman_active": true, "kinetic_energy": "Sn 51%, As 28%, O 22%"}, {"frequency_cm-1": 112, "symmetry": "Eu (⊥ c)", "relative_intensity": 1, "raman_active": false, "kinetic_energy": "Na 84%"}, {"frequency_cm-1": 118, "symmetry": "Eg", "relative_intensity": null, "raman_active": true, "kinetic_energy": "O 70%, As 20%"}, {"frequency_cm-1": 131, "symmetry": "A2u (∥ c)", "relative_intensity": 0, "raman_active": false, "kinetic_energy": "O 61%, As 37%", "motion": "shifts AsO₄ groups"}, {"frequency_cm-1": 131, "symmetry": "A2g", "relative_intensity": null, "raman_active": false, "kinetic_energy": "As 42%, O 32%, Sn 27%", "motion": "shifts AsO₄ groups"}, {"frequency_cm-1": 134, "symmetry": "Eu (⊥ c)", "relative_intensity": 3, "raman_active": false, "kinetic_energy": "O 31%, Na 28%, Sn 26%"}, {"frequency_cm-1": 136, "symmetry": "Eg", "relative_intensity": null, "raman_active": true, "kinetic_energy": "O 43%, As 35%, Sn 22%", "motion": "shifts AsO₄ groups"}, {"frequency_cm-1": 142, "symmetry": "A1g", "relative_intensity": null, "raman_active": true, "kinetic_energy": "O 58%, As 28%"}, {"frequency_cm-1": 163, "symmetry": "A1u", "relative_intensity": null, "raman_active": false, "kinetic_energy": "O 45%, Sn 33%"}, {"frequency_cm-1": 169, "symmetry": "A2g", "relative_intensity": null, "raman_active": false, "kinetic_energy": "O 68%, As 31%", "motion": "shifts AsO₄ groups"}, {"frequency_cm-1": 177, "symmetry": "Eg", "relative_intensity": null, "raman_active": true, "kinetic_energy": "O 75%, As 20%", "motion": "turns AsO₄ groups"}, {"frequency_cm-1": 177, "symmetry": "Eu (⊥ c)", "relative_intensity": 3, "raman_active": false, "kinetic_energy": "O 94%", "motion": "turns AsO₄ groups"}, {"frequency_cm-1": 180, "symmetry": "A2u (∥ c)", "relative_intensity": 6, "raman_active": false, "kinetic_energy": "O 62%, Sn 25%"}, {"frequency_cm-1": 181, "symmetry": "Eu (⊥ c)", "relative_intensity": 0, "raman_active": false, "kinetic_energy": "O 62%, Sn 20%", "motion": "turns AsO₄ groups"}, {"frequency_cm-1": 195, "symmetry": "A2g", "relative_intensity": null, "raman_active": false, "kinetic_energy": "Sn 60%, O 35%"}, {"frequency_cm-1": 206, "symmetry": "Eu (⊥ c)", "relative_intensity": 7, "raman_active": false, "kinetic_energy": "O 50%, Sn 30%, As 17%"}, {"frequency_cm-1": 218, "symmetry": "A1u", "relative_intensity": null, "raman_active": false, "kinetic_energy": "O 49%, Na 26%, As 17%"}, {"frequency_cm-1": 223, "symmetry": "Eg", "relative_intensity": null, "raman_active": true, "kinetic_energy": "O 59%, Sn 36%"}, {"frequency_cm-1": 229, "symmetry": "A2u (∥ c)", "relative_intensity": 0, "raman_active": false, "kinetic_energy": "Na 82%"}, {"frequency_cm-1": 240, "symmetry": "A1g", "relative_intensity": null, "raman_active": true, "kinetic_energy": "O 79%, Sn 19%", "motion": "bends AsO₄ groups"}, {"frequency_cm-1": 245, "symmetry": "Eu (⊥ c)", "relative_intensity": 6, "raman_active": false, "kinetic_energy": "O 58%, As 24%, Sn 17%"}, {"frequency_cm-1": 249, "symmetry": "Eg", "relative_intensity": null, "raman_active": true, "kinetic_energy": "O 64%, As 29%"}, {"frequency_cm-1": 263, "symmetry": "A1u", "relative_intensity": null, "raman_active": false, "kinetic_energy": "Na 56%, Sn 32%"}, {"frequency_cm-1": 301, "symmetry": "Eu (⊥ c)", "relative_intensity": 19, "raman_active": false, "kinetic_energy": "O 82%", "motion": "bends AsO₄ groups"}, {"frequency_cm-1": 303, "symmetry": "Eu (⊥ c)", "relative_intensity": 2, "raman_active": false, "kinetic_energy": "O 70%, As 26%"}, {"frequency_cm-1": 311, "symmetry": "Eg", "relative_intensity": null, "raman_active": true, "kinetic_energy": "O 81%", "motion": "bends AsO₄ groups"}, {"frequency_cm-1": 315, "symmetry": "A2u (∥ c)", "relative_intensity": 5, "raman_active": false, "kinetic_energy": "O 64%, As 27%", "motion": "bends AsO₄ groups"}, {"frequency_cm-1": 318, "symmetry": "A2g", "relative_intensity": null, "raman_active": false, "kinetic_energy": "O 75%, As 25%"}, {"frequency_cm-1": 329, "symmetry": "A1g", "relative_intensity": null, "raman_active": true, "kinetic_energy": "O 55%, As 37%", "motion": "bends AsO₄ groups"}, {"frequency_cm-1": 333, "symmetry": "Eg", "relative_intensity": null, "raman_active": true, "kinetic_energy": "O 74%, Sn 16%"}, {"frequency_cm-1": 333, "symmetry": "A1u", "relative_intensity": null, "raman_active": false, "kinetic_energy": "O 60%, As 38%", "motion": "bends AsO₄ groups"}, {"frequency_cm-1": 335, "symmetry": "Eu (⊥ c)", "relative_intensity": 3, "raman_active": false, "kinetic_energy": "O 81%, As 17%", "motion": "bends AsO₄ groups"}, {"frequency_cm-1": 340, "symmetry": "A2g", "relative_intensity": null, "raman_active": false, "kinetic_energy": "As 51%, O 47%", "motion": "bends AsO₄ groups"}, {"frequency_cm-1": 346, "symmetry": "Eg", "relative_intensity": null, "raman_active": true, "kinetic_energy": "O 79%, As 19%", "motion": "bends AsO₄ groups"}, {"frequency_cm-1": 351, "symmetry": "Eu (⊥ c)", "relative_intensity": 0, "raman_active": false, "kinetic_energy": "O 57%, As 24%, Sn 19%", "motion": "bends AsO₄ groups"}, {"frequency_cm-1": 358, "symmetry": "A1g", "relative_intensity": null, "raman_active": true, "kinetic_energy": "O 97%", "motion": "bends AsO₄ groups"}, {"frequency_cm-1": 363, "symmetry": "A1u", "relative_intensity": null, "raman_active": false, "kinetic_energy": "O 88%", "motion": "bends AsO₄ groups"}, {"frequency_cm-1": 371, "symmetry": "A2u (∥ c)", "relative_intensity": 0, "raman_active": false, "kinetic_energy": "As 35%, O 32%, Sn 32%"}, {"frequency_cm-1": 381, "symmetry": "Eg", "relative_intensity": null, "raman_active": true, "kinetic_energy": "O 62%, As 22%, Sn 16%", "motion": "bends AsO₄ groups"}, {"frequency_cm-1": 409, "symmetry": "Eg", "relative_intensity": null, "raman_active": true, "kinetic_energy": "O 72%, As 17%", "motion": "bends AsO₄ groups"}, {"frequency_cm-1": 412, "symmetry": "Eu (⊥ c)", "relative_intensity": 0, "raman_active": false, "kinetic_energy": "O 73%, As 18%", "motion": "bends AsO₄ groups"}, {"frequency_cm-1": 426, "symmetry": "A1u", "relative_intensity": null, "raman_active": false, "kinetic_energy": "O 82%", "motion": "bends AsO₄ groups"}, {"frequency_cm-1": 441, "symmetry": "A1g", "relative_intensity": null, "raman_active": true, "kinetic_energy": "O 71%, Sn 17%", "motion": "bends AsO₄ groups"}, {"frequency_cm-1": 461, "symmetry": "A2u (∥ c)", "relative_intensity": 18, "raman_active": false, "kinetic_energy": "O 70%, As 28%", "motion": "bends AsO₄ groups"}, {"frequency_cm-1": 479, "symmetry": "Eg", "relative_intensity": null, "raman_active": true, "kinetic_energy": "O 69%, As 28%", "motion": "bends AsO₄ groups"}, {"frequency_cm-1": 502, "symmetry": "Eu (⊥ c)", "relative_intensity": 0, "raman_active": false, "kinetic_energy": "O 64%, As 28%", "motion": "bends AsO₄ groups"}, {"frequency_cm-1": 534, "symmetry": "A2g", "relative_intensity": null, "raman_active": false, "kinetic_energy": "O 70%, As 20%", "motion": "bends AsO₄ groups"}, {"frequency_cm-1": 822, "symmetry": "Eu (⊥ c)", "relative_intensity": 9, "raman_active": false, "kinetic_energy": "O 85%, As 15%", "motion": "stretches As–O antisymmetrically"}, {"frequency_cm-1": 824, "symmetry": "Eg", "relative_intensity": null, "raman_active": true, "kinetic_energy": "O 84%, As 16%", "motion": "stretches As–O antisymmetrically"}, {"frequency_cm-1": 856, "symmetry": "Eg", "relative_intensity": null, "raman_active": true, "kinetic_energy": "O 85%", "motion": "stretches As–O antisymmetrically"}, {"frequency_cm-1": 862, "symmetry": "Eu (⊥ c)", "relative_intensity": 100, "raman_active": false, "kinetic_energy": "O 86%", "motion": "stretches As–O antisymmetrically"}, {"frequency_cm-1": 890, "symmetry": "A2u (∥ c)", "relative_intensity": 38, "raman_active": false, "kinetic_energy": "O 87%", "motion": "stretches As–O antisymmetrically"}, {"frequency_cm-1": 894, "symmetry": "Eg", "relative_intensity": null, "raman_active": true, "kinetic_energy": "O 87%", "motion": "stretches As–O antisymmetrically"}, {"frequency_cm-1": 895, "symmetry": "A1g", "relative_intensity": null, "raman_active": true, "kinetic_energy": "O 87%", "motion": "stretches As–O antisymmetrically"}, {"frequency_cm-1": 907, "symmetry": "Eu (⊥ c)", "relative_intensity": 3, "raman_active": false, "kinetic_energy": "O 86%", "motion": "stretches As–O antisymmetrically"}, {"frequency_cm-1": 927, "symmetry": "A2g", "relative_intensity": null, "raman_active": false, "kinetic_energy": "O 86%", "motion": "stretches As–O antisymmetrically"}, {"frequency_cm-1": 944, "symmetry": "Eu (⊥ c)", "relative_intensity": 9, "raman_active": false, "kinetic_energy": "O 99%", "motion": "stretches As–O symmetrically"}, {"frequency_cm-1": 950, "symmetry": "Eg", "relative_intensity": null, "raman_active": true, "kinetic_energy": "O 98%", "motion": "stretches As–O symmetrically"}, {"frequency_cm-1": 956, "symmetry": "A1u", "relative_intensity": null, "raman_active": false, "kinetic_energy": "O 97%", "motion": "stretches As–O symmetrically"}, {"frequency_cm-1": 970, "symmetry": "A1g", "relative_intensity": null, "raman_active": true, "kinetic_energy": "O 100%", "motion": "stretches As–O symmetrically"}, {"frequency_cm-1": 999, "symmetry": "A2g", "relative_intensity": null, "raman_active": false, "kinetic_energy": "O 87%", "motion": "stretches As–O antisymmetrically"}, {"frequency_cm-1": 1001, "symmetry": "A1u", "relative_intensity": null, "raman_active": false, "kinetic_energy": "O 88%", "motion": "stretches As–O antisymmetrically"}, {"frequency_cm-1": 1010, "symmetry": "A2u (∥ c)", "relative_intensity": 8, "raman_active": false, "kinetic_energy": "O 87%", "motion": "stretches As–O antisymmetrically"}]}}, "ground_state": {"method": "r²SCAN", "program": "dft", "energy_above_hull_meV_per_atom": 6, "magnetic_order": "none"}, "notes_on_the_results": {"notes": ["No line or strength counts as a value, since the structure is unstable.", "The Born charges, as means over directions and each element's atoms, are 1.19 for Na, 4.59 for Sn, 3.65 for As and −1.78 for O. A line's dipole needn't follow from the mean Born charges, since their principal values run from −3.19 to −1.03 for O.", "An imaginary frequency means that in r²SCAN the crystal would distort along that vibration. Moving the atoms along the vibration at 67i cm⁻¹ would lower the space group to R-3.", "The remaining notes are on the crystal's structure and ground state.", "The crystal lies 6 meV per atom above another structure of this formula, one built by analogy with a form of NaSn₂P₃O₁₂, in space group R-3."]}, "run_times": {"this_property": ["r²SCAN DFPT Γ-point phonons, permittivity and Born charges with their ground state (36 atoms, 3×3×3 k-mesh, further k-points of its own for the field's response): 1.8 min on 16 vCPUs (Intel Xeon)."]}}